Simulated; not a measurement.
{"film": "borophosphosilicate glass with three B and two P to 14 Si", "guest": "Ba", "charge": "+2", "method": "Plane-wave PAW DFT in our DFT code, at Γ, in fixed periodic cells with one added atom of the guest. Many starts were proposed by a learned potential, and r²SCAN found every structure here, with a cutoff of 330 eV, coarse grids and a held total spin. Energies are single points at those structures, with a free spin and the program's search for lower electronic states, in r²SCAN, r²SCAN+rVV10 and PBEsol at 570 eV, and in HSE06 and DD-PBE0 at 510 eV. (The cutoffs are smooth, and the program's warnings quote their upper ends, 10% higher.) Another method may prefer another site, spin or path than r²SCAN's. DD-PBE0 is PBE0 with 1/ε∞ of exact exchange, here 0.46. A full shell with a wide gap was tested for a magnetic state only in r²SCAN. There is no spin–orbit coupling, and no thermal or zero-point term. A cell's highest filled and lowest empty Kohn–Sham levels are given where they lie at the guest, shifted for its images, which can put them outside the gap.", "cells": "The film is modelled by 5 periodic cells, with no surface, which were chosen from 12 for a low energy and a wide gap. Each was built from chosen groups, with no dangling bond, by Wooten, Winer and Weaire's bond switching on our own rough springs, at a chosen 2.18 g/cm³, so its chemistry is assumed, and a deposited film has more defects. The learned potential PET-MAD-S 1.6 then relaxed each, with or without a brief anneal, and kept whichever of 40 or more local disturbances lowered it, and r²SCAN+rVV10 relaxed it to zero stress. This record uses 2 of them.", "check_against_measurements": "This film and charge haven't been checked. In the method's main check, which it missed, singly charged ions' barriers in SiO₂ and As₂Se₃ were about a quarter too low. Six looser comparisons were from 56% too low to 31% too high, and four disputed or doubtful measurements were missed by factors of 2 to 9.", "known_errors": "Cells' barriers scatter by a median 21% of their mean. A missed chain leaves a barrier too high, and a missed site too low. Searched twice as hard from another seed, 11 barriers under 2.8 eV moved by a mean of 7% (37% at worst). Higher ones are usually too high: 11 moved by a mean of 12% (39% at worst), mostly downwards. The RPA, at r²SCAN's structures, differed from 113 full shells' barriers by a mean of 4%, and VASP's r²SCAN from 14 barriers by 1%. In cells four times as large, 9 barriers at charge +1 moved by a mean of 1.4%, and 3 other saddles weren't found again. Real films have rarer and deeper traps, and other defects, than a few small cells do.", "film_alone": {"atoms_in_a_cell": {"Si": 28, "B": 6, "P": 4, "O": 75}, "density_g_per_cm3": 2.26, "r²SCAN_permittivity_at_Γ_as_a_median_of_three_cells": {"static": 3.95, "optical": 2.19}, "gap_at_Γ_eV": {"r²SCAN": 5.89, "r²SCAN+rVV10": 5.76, "PBEsol": 5.25, "HSE06": 7.01, "DD-PBE0": 9.91}}, "definitions": "A cell's barrier is the highest top on the lowest chain of hops found that takes the guest from its lowest site to a site at least 10 Å away, and counts from the lowest site. The search, in r²SCAN, pulled the guest from the low sites in many directions, ran elastic bands between some of them, converged the saddles that mattered, and relaxed to both sides of each. The other methods were run only at the first site and r²SCAN's one or two highest tops, so they can miss their own highest. It's that atom's own barrier, with no field and no other defect. The charge is the whole cell's, and the barrier has no correction for its images. The film's strain energy is that of its atoms as they stand, with the guest taken away, over the untouched film. Its lasting change compares the last site with the first, each emptied and relaxed. Two of the film's atoms count as bonded up to 0.33 Å over their covalent radii's sum, unless both are Si, Ge, B or P and they share two or more N, O or C neighbours. A bond is listed as broken or made only if their distance also changes by over 0.5 Å, and a metal's contacts with metals, Si or Ge aren't listed.", "this_charge's_mean_energy_over_the_stablest_at_mid-gap_eV": {"r²SCAN": 0.0, "HSE06": 0.0}, "mean_barrier_eV": {"r²SCAN": 2.55, "r²SCAN+rVV10": 2.54, "PBEsol": 2.34, "HSE06": 2.57, "DD-PBE0": 2.67}, "methods_spread_percent_of_r²SCAN's": 13, "methods_agree_on_the_cells'_order": true, "rates": {"about": "log₁₀ of the rate a second of such a move, from each method's mean barrier, with an assumed prefactor of 10¹³ a second, no field, and the film and the charge unchanged. An error of 0.2 eV is 1.5 powers of ten at 400 °C.", "100 °C": {"r²SCAN": -21.4, "r²SCAN+rVV10": -21.3, "PBEsol": -18.6, "HSE06": -21.7, "DD-PBE0": -23.1, "r²SCAN's_slowest_and_fastest_cells": [-22.1, -20.7]}, "400 °C": {"r²SCAN": -6.1, "r²SCAN+rVV10": -6.0, "PBEsol": -4.5, "HSE06": -6.2, "DD-PBE0": -7.0, "r²SCAN's_slowest_and_fastest_cells": [-6.5, -5.7]}}, "by_cell": {"cell 1": {"search": "6 paths that a learned potential proposed, 187 pulls and 5 bands met 57 sites and 32 converged saddles, in 9,667 force calls, of which the last 3,783 gained little or nothing.", "barrier_eV": {"r²SCAN": 2.49, "r²SCAN+rVV10": 2.48, "PBEsol": 2.34, "HSE06": 2.55, "DD-PBE0": 2.68}, "r²SCAN": {"lowest_site": {"film's_bonds_changed": "none", "neighbours_Å": "O 2.56, O 2.60, O 2.88, O 2.88, O 2.92, O 2.99, O 3.25", "guest's_Bader_charge_e": 1.75, "cell's_moment_μB": 0, "film's_strain_energy_eV": 1.08, "atoms_within_3.6_Å_of_the_guest_xyz": "O 0.55 -2.46 0.44; O -1.07 1.25 -2.01; O 0.35 1.91 2.12; O -1.85 -1.77 -1.33; O 2.84 0.58 -0.38; O 1.34 2.43 -1.12; O 0.35 -1.93 -2.58; O -2.00 2.40 1.40; O 1.66 0.01 3.01; O 2.70 -1.74 -1.63"}, "highest_top": {"distance_from_the_lowest_site_Å": 9.6, "film's_bonds_changed_since_then": {"broken": {"Si–O": 1}, "made": {"Si–O": 1}}, "neighbours_Å": "O 2.63, O 2.81, O 2.82, O 2.83, O 2.95, O 3.02, O 3.14", "guest's_Bader_charge_e": 1.74, "cell's_moment_μB": 0, "film's_strain_energy_eV": 1.79, "atoms_within_3.6_Å_of_the_guest_xyz": "O -2.43 0.99 -0.17; O 1.68 -1.52 -1.66; O 2.80 0.34 -0.09; O -1.35 1.25 2.15; O 1.25 0.75 -2.57; O 0.74 -1.59 2.45; O -1.73 0.54 -2.57; Si 2.93 -1.21 -0.58; P 1.33 -0.66 -2.98; O 2.54 -2.05 0.70; Si -2.82 1.14 1.42; Si -3.06 0.67 -1.65; B -0.37 -1.42 3.28"}, "hops": [{"top_eV": 2.27, "neighbours_at_the_top_Å": "O 2.44, O 2.59, O 2.72, O 2.75, O 2.85, O 2.87, O 2.92", "next_site_eV": 1.14, "neighbours_there_Å": "O 2.52, O 2.82, O 2.91, O 2.91, O 3.18, O 3.27", "guest_moves_Å": 6.4, "film's_largest_move_Å": 1.2, "lesser_sites_passed": 1}, {"top_eV": 1.71, "top_is": "the highest point of a pull or a band, as no saddle converged", "neighbours_at_the_top_Å": "O 2.52, O 2.78, O 2.81, O 2.98, O 2.99, O 3.01", "next_site_eV": 1.23, "neighbours_there_Å": "O 2.53, O 2.85, O 2.86, O 2.88, O 2.93, O 3.00, O 3.16, O 3.28", "guest_moves_Å": 2.1, "film's_largest_move_Å": 1.1, "lesser_sites_passed": 1}, {"top_eV": 1.57, "neighbours_at_the_top_Å": "O 2.51, O 2.81, O 2.83, O 2.88, O 2.99, O 3.16, O 3.21, O 3.32", "next_site_eV": 1.19, "neighbours_there_Å": "O 2.51, O 2.75, O 2.91, O 3.00, O 3.04, O 3.28, O 3.39", "guest_moves_Å": 1.0, "film's_largest_move_Å": 1.6}, {"top_eV": 1.99, "neighbours_at_the_top_Å": "O 2.55, O 2.83, O 2.91, O 2.94, O 2.97, O 2.99, O 3.15, O 3.17", "next_site_eV": 1.21, "neighbours_there_Å": "O 2.51, O 2.73, O 2.88, O 2.92, O 2.94, O 3.02, O 3.20", "guest_moves_Å": 0.8, "film's_largest_move_Å": 1.8, "lesser_sites_passed": 3}, {"top_eV": 2.39, "neighbours_at_the_top_Å": "O 2.62, O 2.67, O 2.69, O 2.79, O 2.90, O 2.91, O 3.22", "next_site_eV": 1.41, "neighbours_there_Å": "O 2.56, O 2.66, O 2.81, O 2.88, O 2.97", "guest_moves_Å": 6.2, "film's_largest_move_Å": 1.4, "lesser_sites_passed": 5}, {"top_eV": 2.49, "neighbours_at_the_top_Å": "O 2.63, O 2.81, O 2.82, O 2.83, O 2.95, O 3.02, O 3.14", "next_site_eV": 0.68, "neighbours_there_Å": "O 2.59, O 2.81, O 2.82, O 2.88, O 2.94, O 2.94, O 3.20", "guest_moves_Å": 6.8, "film's_largest_move_Å": 0.6, "lesser_sites_passed": 3}], "film's_bonds_changed_at_the_end": {"broken": {"Si–O": 1}, "made": {"Si–O": 1}}, "lasting_change_in_the_film_eV": -0.18}}, "cell 2": {"search": "5 paths that a learned potential proposed, 136 pulls and 4 bands met 39 sites and 18 converged saddles, in 7,240 force calls, of which the last 3,620 gained little or nothing.", "barrier_eV": {"r²SCAN": 2.6, "r²SCAN+rVV10": 2.6, "PBEsol": 2.34, "HSE06": 2.59, "DD-PBE0": 2.67}, "r²SCAN": {"lowest_site": {"film's_bonds_changed": "none", "neighbours_Å": "O 2.55, O 2.63, O 2.71, O 2.91, O 2.98, O 3.12, O 3.24, O 3.25", "guest's_Bader_charge_e": 1.74, "cell's_moment_μB": 0, "film's_strain_energy_eV": 1.26, "atoms_within_3.6_Å_of_the_guest_xyz": "O -1.21 -0.74 -2.12; O -0.78 2.36 -0.87; O -0.18 -1.06 2.49; O -2.83 -0.41 0.55; O 0.75 1.41 -2.52; O -1.27 1.27 2.56; O 2.08 -2.48 -0.02; O -1.75 -2.72 0.26; P -0.13 2.67 -2.16; Si -1.26 -0.17 3.33"}, "highest_top": {"distance_from_the_lowest_site_Å": 3.7, "film's_bonds_changed_since_then": "none", "neighbours_Å": "O 2.44, O 2.61, O 2.64, O 2.85, O 3.04, O 3.17, O 3.21", "guest's_Bader_charge_e": 1.7, "cell's_moment_μB": 0, "film's_strain_energy_eV": 2.35, "atoms_within_3.6_Å_of_the_guest_xyz": "O 1.99 -1.02 -0.97; O -2.26 0.55 -1.19; O -0.08 0.61 2.57; O -1.66 -1.28 1.92; O 0.67 -0.11 -2.96; P 2.08 -0.44 -2.33; O -2.51 -1.89 -0.41; O 2.10 1.68 1.76; Si -0.65 -0.82 3.14; Si 0.71 2.03 2.53; Si -2.71 -0.96 -1.70; O -0.16 3.03 1.58; O -1.63 -1.37 -2.79; Si -2.29 -2.52 1.06"}, "hops": [{"top_eV": 2.6, "neighbours_at_the_top_Å": "O 2.44, O 2.61, O 2.64, O 2.85, O 3.04, O 3.17, O 3.21", "next_site_eV": 2.07, "neighbours_there_Å": "O 2.44, O 2.54, O 2.68, O 2.80, O 2.81, O 3.12, O 3.15, O 3.29", "guest_moves_Å": 5.0, "film's_largest_move_Å": 1.6, "lesser_sites_passed": 1}, {"top_eV": 2.28, "neighbours_at_the_top_Å": "O 2.57, O 2.58, O 2.63, O 2.73, O 2.83, O 2.96, O 2.99, O 3.22", "next_site_eV": 1.96, "neighbours_there_Å": "O 2.52, O 2.68, O 2.69, O 2.85, O 2.96, O 3.05, O 3.06, O 3.40", "guest_moves_Å": 3.5, "film's_largest_move_Å": 1.5, "lesser_sites_passed": 1}, {"top_eV": 2.26, "neighbours_at_the_top_Å": "O 2.65, O 2.65, O 2.82, O 2.86, O 3.01, O 3.03, O 3.26", "next_site_eV": 1.77, "neighbours_there_Å": "O 2.65, O 2.65, O 2.77, O 2.83, O 2.92, O 2.97, O 3.20, O 3.27", "guest_moves_Å": 4.7, "film's_largest_move_Å": 1.5, "lesser_sites_passed": 2}], "film's_bonds_changed_at_the_end": "none", "lasting_change_in_the_film_eV": -0.11}}}, "run_times": ["further relaxations at one charge, in r²SCAN at the searches' cutoff, in our DFT code, 2 runs (114 atoms): 81 to 107 s each on one H100.", "a stretch of the search for hops, in r²SCAN at the searches' cutoff, in our DFT code, 4 runs (114 atoms): 294 to 559 s each on one H100.", "searches for saddles and their ends with a learned potential, and not DFT, 4 runs (114 atoms): 98 to 129 s each on one shared H100.", "saddles from proposed paths, in r²SCAN at the searches' cutoff, in our DFT code, 2 runs (114 atoms): 88 to 174 s each on one H100.", "single points in r²SCAN, with the search for lower states, in our DFT code, 7 runs (113 to 114 atoms): 60 to 339 s each on 8 vCPUs (AMD EPYC 9755).", "single points in r²SCAN, then r²SCAN+rVV10, then PBEsol, with the search for lower states, in our DFT code, 5 runs (114 atoms): 83 to 110 s each on 8 vCPUs (AMD EPYC 9755).", "single points in HSE06, then DD-PBE0, with the search for lower states, in our DFT code, 5 runs (114 atoms): 16 to 25 s each on one H100.", "relaxations of the film with the guest taken out, in r²SCAN at the searches' cutoff, in our DFT code, 2 runs (113 atoms): 273 to 365 s each on 4 vCPUs (AMD EPYC 9755)."]}